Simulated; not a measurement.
{"formula": "TiV5", "space_group": "Cmmm", "property": "Bader charges", "method": {"name": "r²SCAN, with Bader's analysis of the density", "program": "our DFT code", "known_error": "In our tests on over 100 crystals, our DFT code's and VASP's mean charges of an element differed by 0.01 e in the median, and by about 0.3 e at most, in perchlorates, where our DFT code's match a calculation with all the electrons."}, "notes": ["Sites are numbered by element in the order of the structure's list, and are given only where an element's atoms differ by 0.05 e or more.", "A Bader charge is not an oxidation state: in a salt it's usually smaller, and in an alloy it also counts how the atoms share the space.", "Our own script averages the atoms' charges, and gives any maximum of the density on a bond between two like atoms of a non-metal or metalloid to those atoms.", "Electrons between the atoms, as in an electride, count as an atom's unless the density has a maximum there.", "The remaining notes are on the crystal's structure and ground state.", "r²SCAN can give a metal moments that are too large, or that the real one lacks, and can choose the wrong order.", "r²SCAN's large moments on V made several metals' volumes over 5% too large in our tests."], "values": {"mean_charges_e": {"Ti": 0.79, "V": -0.16}, "charges_of_unlike_sites_e": {"V1": -0.39, "V2": -0.07, "V3": -0.13}, "mean_basin_volumes_Å3": {"Ti": 12.0, "V": 14.8}}, "structure": {"cell": {"a": 4.322, "b": 12.985, "c": 3.06}, "sites": [["Ti", "2a", 0, 0, 0], ["V", "2c", 0.5, 0, 0.5], ["V", "4i", 0, 0.3333, 0], ["V", "4j", 0, 0.1741, 0.5]], "relaxed_in": "r²SCAN", "starting_structure": "a calculated one from the Alexandria database"}, "ground_state": {"method": "r²SCAN", "program": "our DFT code", "energy_above_hull_meV_per_atom": 18, "magnetic_order": "antiferromagnetic"}, "run_times": {"this_property": ["Our DFT code, r²SCAN single point with Bader charges (12 atoms, 540 k-points, spin-polarised): 42 s on 16 vCPUs (AMD EPYC)."]}}